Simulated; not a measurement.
{"formula": "C12H13BF2O4", "space_group": "P-1", "property": "relaxed structure and formation energy", "method": {"name": "r²SCAN+rVV10", "program": "dft", "known_error": "On molecular and organic crystals with hydrogen in our tests, none with a Hubbard U, it put 14 formation energies 0.1 eV per atom below their measured enthalpies, and made volumes 5% too small, on average. Its competing phases and elements may have used any of our builds. Put on one zero, their energies agreed within 0.13 meV per atom in nine of ten, but about one magnetic run in fifty ended in another state."}, "notes": ["The hull is built from a list of measured and predicted phases of these elements, in the same method. Most of those were relaxed by a learned potential and then loosely by DFT, which in a few left the potential's cell as it was.", "The formation energy leaves out zero-point energy, which matters with so much hydrogen.", "The cohesive energy is relative to free atoms, and not to free molecules.", "An organic compound can lie far above the hull and still keep, since its bonds change only over high barriers.", "The groups are judged by their atoms' distances, and leave out bonds to metals.", "A label such as C1 counts that element's sites, in the structure's order.", "The formation energy is relative to graphite, H₂ molecules, α-rhombohedral B, O₂ molecules and F₂ molecules.", "Our list of phases has no other structure of this formula, so none was compared.", "In a crystal of molecules, the gap in r²SCAN+rVV10 was typically 35 to 45% narrower than by G₀W₀ in our tests."], "structure": {"cell": {"a": 6.678, "b": 8.466, "c": 11.406, "alpha": 82.01, "beta": 80.63, "gamma": 65.34}, "sites": [["C", "2i", -0.0044, 0.2271, 0.093], ["C", "2i", 0.0203, 0.3432, 0.1597], ["C", "2i", 0.1417, 0.1682, 0.9923], ["C", "2i", 0.2121, 0.1871, 0.4825], ["C", "2i", 0.1907, 0.4012, 0.123], ["C", "2i", 0.2527, 0.3236, 0.5336], ["C", "2i", 0.282, 0.656, 0.6969], ["C", "2i", 0.315, 0.2225, 0.9554], ["C", "2i", 0.3354, 0.341, 0.0226], ["C", "2i", 0.3682, 0.0206, 0.3129], ["C", "2i", 0.4707, 0.0349, 0.784], ["C", "2i", 0.4724, 0.1584, 0.8509], ["H", "2i", 0.0454, 0.2356, 0.4568], ["H", "2i", 0.137, 0.8166, 0.8807], ["H", "2i", 0.1166, 0.0812, 0.9408], ["H", "2i", 0.1458, 0.3577, 0.6173], ["H", "2i", 0.2416, 0.0695, 0.5425], ["H", "2i", 0.2116, 0.798, 0.6806], ["H", "2i", 0.2049, 0.4931, 0.1753], ["H", "2i", 0.2168, 0.4404, 0.4724], ["H", "2i", 0.3607, 0.5955, 0.614], ["H", "2i", 0.3478, -0.0188, 0.8031], ["H", "2i", 0.4049, 0.6141, 0.7599], ["H", "2i", 0.4247, 0.2761, 0.5517], ["H", "2i", 0.4691, 0.3836, -0.0056], ["B", "2i", 0.2148, 0.8163, 0.2841], ["O", "2i", 0.1106, 0.5955, 0.7398], ["O", "2i", 0.216, 0.9621, 0.3451], ["O", "2i", 0.3769, 0.7764, 0.1766], ["O", "2i", 0.3712, 0.1384, 0.375], ["F", "2i", 0.0046, 0.8678, 0.2524], ["F", "2i", 0.2671, 0.6707, 0.3643]], "relaxed_in": "r²SCAN+rVV10", "before_relaxation": {"source": "a measured one from the Crystallography Open Database", "space_group": "P-1", "cell": {"a": 6.955, "b": 8.517, "c": 11.875, "alpha": 82.72, "beta": 78.56, "gamma": 67.09}, "sites": [["C", "2i", 0.0092, 0.2463, 0.0857], ["C", "2i", 0.0422, 0.3489, 0.1545], ["C", "2i", 0.1528, 0.1871, 0.9879], ["C", "2i", 0.2179, 0.1832, 0.4728], ["C", "2i", 0.2201, 0.3906, 0.1242], ["C", "2i", 0.2656, 0.3154, 0.5197], ["C", "2i", 0.268, 0.6319, 0.71], ["C", "2i", 0.3313, 0.2261, 0.9563], ["C", "2i", 0.3616, 0.3304, 0.0268], ["C", "2i", 0.3696, 0.0101, 0.3095], ["C", "2i", 0.4718, 0.0517, 0.7832], ["C", "2i", 0.4854, 0.1604, 0.8534], ["H", "2i", 0.0783, 0.232, 0.4509], ["H", "2i", 0.1094, 0.7829, 0.8948], ["H", "2i", 0.1284, 0.1187, 0.9416], ["H", "2i", 0.1681, 0.3546, 0.5891], ["H", "2i", 0.2222, 0.0902, 0.5299], ["H", "2i", 0.2248, 0.7539, 0.703], ["H", "2i", 0.2436, 0.4598, 0.1702], ["H", "2i", 0.2522, 0.4097, 0.4641], ["H", "2i", 0.3393, 0.5857, 0.6367], ["H", "2i", 0.3559, 0.0189, 0.7976], ["H", "2i", 0.3622, 0.5858, 0.7654], ["H", "2i", 0.4075, 0.2672, 0.5363], ["H", "2i", 0.48, 0.3598, 0.0073], ["B", "2i", 0.1993, 0.8265, 0.2746], ["O", "2i", 0.0874, 0.5882, 0.7466], ["O", "2i", 0.2109, 0.9649, 0.3369], ["O", "2i", 0.3541, 0.7898, 0.1685], ["O", "2i", 0.3812, 0.1212, 0.3716], ["F", "2i", 0.0011, 0.8844, 0.2488], ["F", "2i", 0.2383, 0.6845, 0.3471]]}}, "values": {"formation_energy_eV_per_atom": -0.578, "energy_above_hull_meV_per_atom": 172, "cohesive_energy_eV_per_atom": 5.03, "band_gap_eV": 2.82, "gap_is_direct": false, "least_direct_gap_eV": 2.85, "density_g_per_cm3": 1.56, "volume_Å3_per_atom": 9.01, "magnetic_order": "none", "covalent_groups_of_non_metals_per_formula_unit": {"C12H13BF2O4": 1}, "dimensions_of_bonding": 0, "is_polar": false, "nearest_neighbours_Å": {"C–H": 1.07, "C–O": 1.29, "B–F": 1.38, "C–C": 1.38}, "neighbours": {"C1, C3, C5, C9 and C11": "1 H at 1.07 to 1.08 Å and 2 C at 1.38 to 1.41 Å (C–C–C 119 to 121°)", "C2 and C12": "1 O at 1.31 to 1.34 Å and 2 C at 1.38 to 1.45 Å", "C4": "2 H at 1.09 Å (109° apart), 1 O at 1.47 Å and 1 C at 1.50 Å (O–C–C 106°)", "C6": "3 H at 1.09 Å and 1 C at 1.50 Å", "C7": "3 H at 1.09 Å and 1 O at 1.43 Å", "C8": "3 C (1 at 1.40, 1 at 1.41 and 1 at 1.45 Å)", "C10": "2 O at 1.29 and 1.31 Å and 1 C at 1.39 Å", "H1, H2, H3, H4, H5, H6, H7, H8, H9, H10, H11, H12 and H13": "1 C at 1.07 to 1.09 Å", "B": "2 F at 1.38 Å and 2 O at 1.47 and 1.50 Å", "O1": "2 C at 1.34 and 1.43 Å (118° apart)", "O2 and O3": "1 C at 1.29 to 1.31 Å and 1 B at 1.47 to 1.50 Å (C–O–B 121 to 123°)", "O4": "2 C at 1.31 and 1.47 Å (118° apart)", "F1 and F2": "1 B at 1.38 Å"}, "lowest_mixture_of_other_formulas": [{"formula": "C", "share_of_atoms": 0.328}, {"formula": "CH4", "space_group": "I-43m", "share_of_atoms": 0.234, "formation_energy_eV_per_atom": -0.258, "structure_is_from": "the Materials Project"}, {"formula": "H2BOF3·H2O", "space_group": "P2_1/c", "share_of_atoms": 0.208, "formation_energy_eV_per_atom": -1.934, "structure_is_from": "the Materials Project"}, {"formula": "H2O", "space_group": "R-3", "share_of_atoms": 0.156, "formation_energy_eV_per_atom": -1.067, "structure_is_from": "the Materials Project"}, {"formula": "H3BO3", "space_group": "P3_2", "share_of_atoms": 0.073, "formation_energy_eV_per_atom": -1.633, "structure_is_from": "the Materials Project"}], "energy_above_that_mixture_meV_per_atom": 172}, "measured": ["Measured at 291 K: a = 6.955 Å, b = 8.517 Å, c = 11.875 Å, α = 82.72°, β = 78.56° and γ = 67.09° (Zhang et al., ACS applied materials & interfaces, 2014; COD 4509849). The relaxed volume is 9.1% smaller. In the measured cell, the relaxed fractional coordinates put every atom but H within 0.30 Å of its measured place, and every H within 0.45 Å. A measured place of H is often rough, above all where it was found with X-rays, which hardly see H and put it too near the atom that it is bonded to."], "notes_on_the_results": {"notes": ["DFT reaches this structure both by itself and after a learned potential has taken the relaxation's first steps. No distortion of lower symmetry was looked for, except any that an order of spins or orbitals brings, so the crystal may be unstable against one.", "Its volume ends 9% smaller than in the measured structure from which it began. The calculation leaves out thermal and zero-point expansion.", "The strongest bonds, judged by their lengths, form separate C₁₂H₁₃BO₄F₂ groups, and the shortest contact between those is H–H at 2.20 Å. Between atoms other than H it is C–F at 3.01 Å.", "No moments survive from a start with parallel spins.", "The band gap is indirect, from the zone-boundary point k = (0, 0.5, 0) to the zone-boundary point k = (0, 0, 0.5). The least direct gap lies at a point near k = (−0.08, 0.16, 0.3). Here k is in the reciprocal axes of the conventional cell."]}, "run_times": {"relaxation_and_ground_state": ["The learned potential PET-MAD, first guess at the structure, which DFT may not use (64 atoms): 30 s on 4 vCPUs (Intel Xeon).", "r²SCAN+rVV10 single point, 2 runs (64 atoms, 18 k-points, spin-polarised): 11 to 14 s each on 16 vCPUs (AMD EPYC).", "r²SCAN+rVV10 relaxation, 5 runs (64 atoms): from 8 s (18 k-points, 2 steps) to 45 s (18 k-points, 17 steps) on 16 vCPUs (AMD EPYC), summing to 2.0 min.", "r²SCAN+rVV10 single point with band energies, 3 runs (64 atoms, 18 k-points): from 11 s (bands at 15 k-points) to 19 s (bands at 30 k-points) on 16 vCPUs (AMD EPYC), summing to 47 s.", "Together these used 53 vCPU-minutes."]}}